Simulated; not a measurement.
{"formula": "Sc2ZrZn5", "space_group": "I4/mmm", "property": "a calculation that gave no result", "of": {"calculation": "magnetocrystalline anisotropy", "settings": {"functional": "r2SCAN", "self-consistent": false}}, "method": {"name": "magnetocrystalline anisotropy, for the crystal as relaxed in r²SCAN", "program": "dft"}, "caution": "The crystal's structure or ground state is in some doubt; see the notes after the results.", "structure": {"cell": {"a": 4.518, "c": 13.403}, "sites": [["Sc", "4e", 0, 0, 0.2602], ["Zr", "2a", 0, 0, 0], ["Zn", "2b", 0, 0, 0.5], ["Zn", "8g", 0, 0.5, 0.1188]], "relaxed_in": "r²SCAN", "starting_structure": "a calculated one from the Alexandria database"}, "ground_state": {"method": "r²SCAN", "program": "dft", "energy_above_hull_meV_per_atom": 76, "magnetic_order": "ferromagnetic"}, "notes_on_the_results": {"notes": ["The anisotropy is not settled, since the spins' response to spin–orbit coupling could not be solved.", "The remaining notes are on the crystal's structure and ground state.", "DFT often gives a metal weak moments that the real one lacks, so this one's may not be real."]}, "run_times": {"this_calculation": ["r²SCAN single point with force-theorem magnetic anisotropy, stopped by an error (8 atoms, 256 k-points, spin-polarised): 18 s on 16 vCPUs (Intel Xeon)."]}}